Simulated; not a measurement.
{"material": "amorphous Ti₀.₈Zr₀.₂O₂ on GaN", "family": "amorphous insulators on GaN and silicon carbide", "design": {"channel": "GaN", "host": "Ti", "guest": "Zr", "share": 0.2, "nitrogen": 0}, "what": "one periodic stack of amorphous Ti₀.₈Zr₀.₂O₂ and GaN(0001), with two interfaces", "formula": "Ga120Ti28Zr7H18N120O79", "method": "Quenched from the melt with the learned potential PET-MAD, and partly relaxed in r²SCAN with the channel's inner planes held. The barriers use this stack's line-up, HSE06 edges for the channel, and dielectric-dependent PBE0 edges for the vibrating glass. The channel is two mirrored halves, whose backs are capped with hydrogen and face each other across a gap.", "check_against_measurements": {"summary": "Barriers for holes were compared with 18 photoemission values from three groups, mostly of simple oxides on GaN. A change of insulator within one group's values was 0.63 eV off, against 1.03 eV for predicting no change, but among the metal oxides alone it was hardly better than predicting no change. Barriers for electrons failed the same check (1.6 eV off, no better than no change), and oxynitrides, the interface's own dipole and the other properties are unchecked.", "properties": {"barrier for holes": {"bar": "missed, with an error in a change of 0.63 eV, where 0.5 was allowed and predicting no change gives 1.03", "least_change_taken_as_resolved": "0.65 eV"}}, "failed": {"barrier for electrons": "an error in a change of 1.63 eV, against a bar of 0.50 and 1.60 for predicting no change"}}, "known_limit": "Against 12 measured cases on GaN and SiC, ten of this method's conduction edges were within about 0.8 eV, as often high as low. MgO's was about 3 eV too low, and that of an oxide of Al and Ti 1.5 eV too high. So a change in the barrier for electrons between insulators was no better than predicting none.", "caveats": ["By our own rule, a cell is partly crystallised if its cations' strongest Bragg peak is over half a perfect crystal's. Glassy ones have 0.15 to 0.4 of it, and some lie between.", "The hybrid's gaps of these glasses can miss those of real films by about 2 eV either way. Silica's is 9.9 eV against a measured 8.9 (Afanas'ev and Stesmans, 2000), and MgO's barriers on GaN are 2.3 eV for holes and 0.1 for electrons, against a measured 1.2 and 2.8 (Supardan and colleagues, 2019)."], "against_photoemission": "This very pair wasn't compared. In the check's TiO₂ on GaN, the insulator's conduction edge over the channel's valence edge is 0.53 eV above one group's measured value, and the barrier for holes is 0.34 eV above one group's measured value. This design may miss by another amount.", "quench_ps": 13.8, "partly_crystallised": false, "strongest_bragg_peak_of_the_cations": 0.301, "barriers_ev": {"electrons": 0.703, "holes": 0.922}, "r2scan_gap_at_one_k_point_ev": 2.356, "largest_force_left_ev_angstrom": 0.068, "structure_from_learned_potential": {"lattice_angstrom": [[9.567, 5.524, 0.0], [-9.567, 5.524, 0.0], [0.0, 0.0, 44.062]], "sites_fractional": [["Ga", 0.9984, 0.501, 0.6372], ["Ga", 0.1638, 0.8336, 0.6361], ["Ga", 0.9984, 0.9979, 0.6354], ["Ga", 0.162, 0.3317, 0.6344], ["Ga", 0.3327, 0.6745, 0.637], ["Ga", 0.3294, 0.1655, 0.637], ["Ga", 0.4929, 0.5035, 0.6386], ["Ga", 0.6616, 0.834, 0.6374], ["Ga", 0.498, 0.0006, 0.6355], ["Ga", 0.6605, 0.3305, 0.6378], ["Ga", 0.8235, 0.6655, 0.6373], ["Ga", 0.8326, 0.1663, 0.6349], ["N", 0.1644, 0.6685, 0.6218], ["N", 0.3307, 0.0005, 0.6217], ["N", 0.1651, 0.1655, 0.6212], ["N", 0.3278, 0.5038, 0.6226], ["N", 0.4989, 0.8357, 0.6213], ["N", 0.4947, 0.3363, 0.6236], ["N", 0.6576, 0.6661, 0.6219], ["N", 0.8302, 0.9962, 0.6219], ["N", 0.6661, 0.1675, 0.6219], ["N", 0.828, 0.4987, 0.6239], ["N", 0.9944, 0.8291, 0.6223], ["N", 0.9976, 0.3355, 0.6213], ["Ga", 0.1667, 0.6669, 0.5779], ["Ga", 0.333, 1.0, 0.5777], ["Ga", 0.1669, 0.1663, 0.5773], ["Ga", 0.3334, 0.5012, 0.5782], ["Ga", 0.5001, 0.8334, 0.5776], ["Ga", 0.4992, 0.3342, 0.5787], ["Ga", 0.6651, 0.6665, 0.5781], ["Ga", 0.8325, 0.9987, 0.5777], ["Ga", 0.6666, 0.167, 0.5777], ["Ga", 0.8326, 0.4998, 0.5788], ["Ga", 0.9991, 0.8323, 0.5779], ["Ga", 0.9999, 0.3342, 0.5774], ["N", 0.0, 0.5, 0.5633], ["N", 0.1667, 0.8333, 0.5633], ["N", 0.0, 0.0, 0.5633], ["N", 0.1667, 0.3333, 0.5633], ["N", 0.3333, 0.6667, 0.5633], ["N", 0.3333, 0.1667, 0.5633], ["N", 0.5, 0.5, 0.5633], ["N", 0.6667, 0.8333, 0.5633], ["N", 0.5, 0.0, 0.5633], ["N", 0.6667, 0.3333, 0.5633], ["N", 0.8333, 0.6667, 0.5633], ["N", 0.8333, 0.1667, 0.5633], ["Ga", 0.0, 0.5, 0.5189], ["Ga", 0.1667, 0.8333, 0.5189], ["Ga", 0.0, 0.0, 0.5189], ["Ga", 0.1667, 0.3333, 0.5189], ["Ga", 0.3333, 0.6667, 0.5189], ["Ga", 0.3333, 0.1667, 0.5189], ["Ga", 0.5, 0.5, 0.5189], ["Ga", 0.6667, 0.8333, 0.5189], ["Ga", 0.5, 0.0, 0.5189], ["Ga", 0.6667, 0.3333, 0.5189], ["Ga", 0.8333, 0.6667, 0.5189], ["Ga", 0.8333, 0.1667, 0.5189], ["N", 0.1667, 0.6667, 0.5044], ["N", 0.3333, 1.0, 0.5044], ["N", 0.1667, 0.1667, 0.5044], ["N", 0.3333, 0.5, 0.5044], ["N", 0.5, 0.8333, 0.5044], ["N", 0.5, 0.3333, 0.5044], ["N", 0.6667, 0.6667, 0.5044], ["N", 0.8333, 1.0, 0.5044], ["N", 0.6667, 0.1667, 0.5044], ["N", 0.8333, 0.5, 0.5044], ["N", 0.0, 0.8333, 0.5044], ["N", 1.0, 0.3333, 0.5044], ["Ga", 0.1667, 0.6667, 0.4599], ["Ga", 0.3333, 1.0, 0.4599], ["Ga", 0.1667, 0.1667, 0.4599], ["Ga", 0.3333, 0.5, 0.4599], ["Ga", 0.5, 0.8333, 0.4599], ["Ga", 0.5, 0.3333, 0.4599], ["Ga", 0.6667, 0.6667, 0.4599], ["Ga", 0.8333, 1.0, 0.4599], ["Ga", 0.6667, 0.1667, 0.4599], ["Ga", 0.8333, 0.5, 0.4599], ["Ga", 0.0, 0.8333, 0.4599], ["Ga", 1.0, 0.3333, 0.4599], ["N", 0.0, 0.5, 0.4454], ["N", 0.1667, 0.8333, 0.4454], ["N", 0.0, 0.0, 0.4454], ["N", 0.1667, 0.3333, 0.4454], ["N", 0.3333, 0.6667, 0.4454], ["N", 0.3333, 0.1667, 0.4454], ["N", 0.5, 0.5, 0.4454], ["N", 0.6667, 0.8333, 0.4454], ["N", 0.5, 0.0, 0.4454], ["N", 0.6667, 0.3333, 0.4454], ["N", 0.8333, 0.6667, 0.4454], ["N", 0.8333, 0.1667, 0.4454], ["Ga", 0.0, 0.5, 0.401], ["Ga", 0.1667, 0.8333, 0.401], ["Ga", 0.0, 0.0, 0.401], ["Ga", 0.1667, 0.3333, 0.401], ["Ga", 0.3333, 0.6667, 0.401], ["Ga", 0.3333, 0.1667, 0.401], ["Ga", 0.5, 0.5, 0.401], ["Ga", 0.6667, 0.8333, 0.401], ["Ga", 0.5, 0.0, 0.401], ["Ga", 0.6667, 0.3333, 0.401], ["Ga", 0.8333, 0.6667, 0.401], ["Ga", 0.8333, 0.1667, 0.401], ["N", 0.1667, 0.6667, 0.3865], ["N", 0.3333, 1.0, 0.3865], ["N", 0.1667, 0.1667, 0.3865], ["N", 0.3333, 0.5, 0.3865], ["N", 0.5, 0.8333, 0.3865], ["N", 0.5, 0.3333, 0.3865], ["N", 0.6667, 0.6667, 0.3865], ["N", 0.8333, 1.0, 0.3865], ["N", 0.6667, 0.1667, 0.3865], ["N", 0.8333, 0.5, 0.3865], ["N", 0.0, 0.8333, 0.3865], ["N", 1.0, 0.3333, 0.3865], ["H", 0.3333, 1.0, 0.3633], ["H", 0.1667, 0.1667, 0.3633], ["H", 0.3333, 0.5, 0.3633], ["H", 0.5, 0.8333, 0.3633], ["H", 0.6667, 0.6667, 0.3633], ["H", 0.6667, 0.1667, 0.3633], ["H", 0.8333, 0.5, 0.3633], ["H", 0.0, 0.8333, 0.3633], ["H", 1.0, 0.3333, 0.3633], ["Ga", 0.0042, 0.5015, 0.999], ["Ga", 0.1686, 0.8324, 0.0012], ["Ga", 0.9962, 0.9985, 0.0037], ["Ga", 0.1681, 0.3275, 0.9979], ["Ga", 0.3335, 0.6678, 0.0007], ["Ga", 0.3343, 0.165, 0.0012], ["Ga", 0.5047, 0.5028, 0.9994], ["Ga", 0.6675, 0.8341, 0.0009], ["Ga", 0.5031, 0.0005, 0.0006], ["Ga", 0.6665, 0.3329, 0.0008], ["Ga", 0.8332, 0.6683, 1.0], ["Ga", 0.8344, 0.1691, 0.0015], ["N", 0.1681, 0.6664, 0.0154], ["N", 0.3358, 0.9988, 0.0148], ["N", 0.1674, 0.1643, 0.0154], ["N", 0.3337, 0.4988, 0.0124], ["N", 0.5, 0.8333, 0.015], ["N", 0.5001, 0.3353, 0.0147], ["N", 0.6678, 0.6679, 0.0154], ["N", 0.8298, 0.0002, 0.0162], ["N", 0.667, 0.1672, 0.0154], ["N", 0.8355, 0.5006, 0.0132], ["N", 0.0012, 0.8319, 0.0154], ["N", 0.0063, 0.3365, 0.014], ["Ga", 0.1668, 0.6664, 0.0592], ["Ga", 0.3338, 0.9998, 0.0591], ["Ga", 0.1672, 0.1671, 0.0593], ["Ga", 0.3333, 0.4994, 0.058], ["Ga", 0.5002, 0.8335, 0.0591], ["Ga", 0.5002, 0.334, 0.0589], ["Ga", 0.6669, 0.6668, 0.0591], ["Ga", 0.8322, 0.9998, 0.0598], ["Ga", 0.6666, 0.1665, 0.0592], ["Ga", 0.8341, 0.5003, 0.0583], ["Ga", 0.0001, 0.8326, 0.0593], ["Ga", 0.0017, 0.3343, 0.0584], ["N", 0.0, 0.5, 0.0735], ["N", 0.1667, 0.8333, 0.0735], ["N", 0.0, 0.0, 0.0735], ["N", 0.1667, 0.3333, 0.0735], ["N", 0.3333, 0.6667, 0.0735], ["N", 0.3333, 0.1667, 0.0735], ["N", 0.5, 0.5, 0.0735], ["N", 0.6667, 0.8333, 0.0735], ["N", 0.5, 0.0, 0.0735], ["N", 0.6667, 0.3333, 0.0735], ["N", 0.8333, 0.6667, 0.0735], ["N", 0.8333, 0.1667, 0.0735], ["Ga", 0.0, 0.5, 0.1179], ["Ga", 0.1667, 0.8333, 0.1179], ["Ga", 0.0, 0.0, 0.1179], ["Ga", 0.1667, 0.3333, 0.1179], ["Ga", 0.3333, 0.6667, 0.1179], ["Ga", 0.3333, 0.1667, 0.1179], ["Ga", 0.5, 0.5, 0.1179], ["Ga", 0.6667, 0.8333, 0.1179], ["Ga", 0.5, 0.0, 0.1179], ["Ga", 0.6667, 0.3333, 0.1179], ["Ga", 0.8333, 0.6667, 0.1179], ["Ga", 0.8333, 0.1667, 0.1179], ["N", 0.1667, 0.6667, 0.1324], ["N", 0.3333, 1.0, 0.1324], ["N", 0.1667, 0.1667, 0.1324], ["N", 0.3333, 0.5, 0.1324], ["N", 0.5, 0.8333, 0.1324], ["N", 0.5, 0.3333, 0.1324], ["N", 0.6667, 0.6667, 0.1324], ["N", 0.8333, 1.0, 0.1324], ["N", 0.6667, 0.1667, 0.1324], ["N", 0.8333, 0.5, 0.1324], ["N", 0.0, 0.8333, 0.1324], ["N", 1.0, 0.3333, 0.1324], ["Ga", 0.1667, 0.6667, 0.1768], ["Ga", 0.3333, 1.0, 0.1768], ["Ga", 0.1667, 0.1667, 0.1768], ["Ga", 0.3333, 0.5, 0.1768], ["Ga", 0.5, 0.8333, 0.1768], ["Ga", 0.5, 0.3333, 0.1768], ["Ga", 0.6667, 0.6667, 0.1768], ["Ga", 0.8333, 1.0, 0.1768], ["Ga", 0.6667, 0.1667, 0.1768], ["Ga", 0.8333, 0.5, 0.1768], ["Ga", 0.0, 0.8333, 0.1768], ["Ga", 1.0, 0.3333, 0.1768], ["N", 0.0, 0.5, 0.1914], ["N", 0.1667, 0.8333, 0.1914], ["N", 0.0, 0.0, 0.1914], ["N", 0.1667, 0.3333, 0.1914], ["N", 0.3333, 0.6667, 0.1914], ["N", 0.3333, 0.1667, 0.1914], ["N", 0.5, 0.5, 0.1914], ["N", 0.6667, 0.8333, 0.1914], ["N", 0.5, 0.0, 0.1914], ["N", 0.6667, 0.3333, 0.1914], ["N", 0.8333, 0.6667, 0.1914], ["N", 0.8333, 0.1667, 0.1914], ["Ga", 0.0, 0.5, 0.2358], ["Ga", 0.1667, 0.8333, 0.2358], ["Ga", 0.0, 0.0, 0.2358], ["Ga", 0.1667, 0.3333, 0.2358], ["Ga", 0.3333, 0.6667, 0.2358], ["Ga", 0.3333, 0.1667, 0.2358], ["Ga", 0.5, 0.5, 0.2358], ["Ga", 0.6667, 0.8333, 0.2358], ["Ga", 0.5, 0.0, 0.2358], ["Ga", 0.6667, 0.3333, 0.2358], ["Ga", 0.8333, 0.6667, 0.2358], ["Ga", 0.8333, 0.1667, 0.2358], ["N", 0.1667, 0.6667, 0.2503], ["N", 0.3333, 1.0, 0.2503], ["N", 0.1667, 0.1667, 0.2503], ["N", 0.3333, 0.5, 0.2503], ["N", 0.5, 0.8333, 0.2503], ["N", 0.5, 0.3333, 0.2503], ["N", 0.6667, 0.6667, 0.2503], ["N", 0.8333, 1.0, 0.2503], ["N", 0.6667, 0.1667, 0.2503], ["N", 0.8333, 0.5, 0.2503], ["N", 0.0, 0.8333, 0.2503], ["N", 1.0, 0.3333, 0.2503], ["H", 0.3333, 1.0, 0.2734], ["H", 0.1667, 0.1667, 0.2734], ["H", 0.3333, 0.5, 0.2734], ["H", 0.5, 0.8333, 0.2734], ["H", 0.6667, 0.6667, 0.2734], ["H", 0.6667, 0.1667, 0.2734], ["H", 0.8333, 0.5, 0.2734], ["H", 0.0, 0.8333, 0.2734], ["H", 1.0, 0.3333, 0.2734], ["O", 0.6592, 0.3948, 0.7866], ["Ti", 0.2728, 0.2284, 0.93], ["O", 0.1704, 0.4132, 0.8441], ["O", 0.3144, 0.0232, 0.729], ["Ti", 0.4834, 0.8286, 0.9363], ["O", 0.8286, 0.698, 0.9586], ["O", 0.1778, 0.2825, 0.9572], ["Ti", 0.6609, 0.2495, 0.7652], ["O", 0.6346, 0.8311, 0.6798], ["O", 0.9927, 0.1376, 0.7777], ["O", 0.6654, 0.3763, 0.852], ["O", 0.0674, 0.2849, 0.7281], ["Ti", 0.2973, 0.4305, 0.703], ["O", 0.1548, 0.8217, 0.9592], ["Zr", 0.9124, 0.879, 0.826], ["O", 0.6572, 0.0075, 0.8375], ["O", 0.4575, 0.7701, 0.8579], ["Ti", 0.1808, 0.4123, 0.8863], ["O", 0.4753, 0.8543, 0.7828], ["O", 0.1531, 0.6376, 0.7802], ["O", 0.541, 0.7233, 0.9104], ["O", 0.3382, 0.7955, 0.7343], ["Ti", 0.4014, 0.9664, 0.7615], ["Zr", 0.4927, 0.3704, 0.8736], ["O", 0.2829, 0.2131, 0.7886], ["O", 0.3429, 0.3441, 0.7328], ["O", 0.1896, 0.5649, 0.9035], ["Ti", 0.293, 0.0619, 0.8204], ["O", 0.4594, 0.5207, 0.6803], ["O", 0.3594, 0.2518, 0.8411], ["O", 0.3417, 0.7226, 0.6784], ["Ti", 0.8564, 0.6397, 0.8876], ["O", 0.6304, 0.546, 0.7304], ["O", 0.7295, 0.8171, 0.8531], ["O", 0.853, 0.2437, 0.8622], ["O", 0.6152, 0.2813, 0.6777], ["Zr", 0.1604, 0.6678, 0.7046], ["O", 0.3633, 0.8448, 0.9081], ["O", 0.0471, 0.7256, 0.9069], ["O", 0.529, 0.7339, 0.731], ["O", 0.246, 0.5423, 0.724], ["Ti", 0.6626, 0.6712, 0.9356], ["O", 0.649, 0.5652, 0.8964], ["O", 0.4947, 0.1092, 0.7878], ["O", 0.5486, 0.269, 0.7367], ["O", 0.3357, 0.7017, 0.9583], ["O", 0.4717, 0.5166, 0.7811], ["Ti", 0.9044, 0.2179, 0.7531], ["Ti", 0.7547, 0.3115, 0.8787], ["O", 0.7737, 0.672, 0.6767], ["Ti", 0.9048, 0.9472, 0.7569], ["O", 0.4379, 0.2372, 0.9091], ["Ti", 0.3375, 0.8298, 0.8653], ["Ti", 0.1519, 0.6633, 0.932], ["O", 0.3492, 0.1566, 0.9595], ["O", 0.5392, 0.5293, 0.9577], ["O", 0.8521, 0.1809, 0.9609], ["O", 0.037, 0.2681, 0.9019], ["Ti", 0.4952, 0.144, 0.7013], ["O", 0.951, 0.0576, 0.8441], ["Ti", 0.1739, 0.9876, 0.7028], ["Ti", 0.6738, 0.6999, 0.7046], ["O", 0.9941, 0.8854, 0.7824], ["Ti", 0.6522, 0.965, 0.7991], ["O", 0.5119, 0.0003, 0.9573], ["Ti", 0.1734, 0.232, 0.7603], ["Ti", 0.8112, 0.5063, 0.8165], ["O", 0.5556, 0.0397, 0.7311], ["Ti", 0.9879, 0.1399, 0.6982], ["Zr", 0.3266, 0.4043, 0.8149], ["O", 0.179, 0.6926, 0.846], ["O", 0.2411, 0.9161, 0.7866], ["O", 0.8657, 0.6688, 0.8461], ["O", 0.028, 0.0118, 0.6772], ["O", 0.1667, 0.3059, 0.6763], ["O", 0.8569, 0.7923, 0.9067], ["O", 0.1248, 0.9664, 0.8347], ["O", 0.0415, 0.5349, 0.9579], ["O", 0.9664, 0.9839, 0.9626], ["Ti", 0.1473, 0.5581, 0.8195], ["O", 0.1971, 0.3941, 0.7791], ["O", 0.0859, 0.0574, 0.732], ["Zr", 0.3592, 0.6444, 0.7642], ["O", 0.0691, 0.7562, 0.7326], ["O", 0.0291, 0.5249, 0.6779], ["O", 0.8174, 0.8147, 0.7293], ["O", 0.3214, 0.377, 0.8992], ["Zr", 0.9413, 0.1189, 0.933], ["Ti", 0.0717, 0.7562, 0.7726], ["O", 0.7458, 0.1383, 0.7819], ["O", 0.6393, 0.8175, 0.959], ["O", 0.373, 0.9919, 0.8473], ["O", 0.6335, 0.1768, 0.9041], ["O", 0.7881, 0.0123, 0.9033], ["O", 0.1589, 0.8368, 0.6788], ["O", 0.6441, 0.3052, 0.9596], ["O", 0.3232, 0.13, 0.6794], ["O", 0.8969, 0.6331, 0.7879], ["O", 0.126, 0.0684, 0.9166], ["Ti", 0.5665, 0.6977, 0.8689], ["O", 0.8745, 0.1641, 0.6749], ["Zr", 0.0212, 0.8655, 0.9353], ["Ti", 0.8096, 0.0597, 0.8632], ["Ti", 0.4993, 0.8549, 0.7057], ["O", 0.8339, 0.3338, 0.7463], ["O", 0.7697, 0.8926, 0.7919], ["O", 0.9386, 0.4583, 0.8209], ["O", 0.8384, 0.0604, 0.7298], ["Ti", 0.5284, 0.4201, 0.7554], ["O", 0.3317, 0.6058, 0.81], ["Ti", 0.5267, 0.1684, 0.9369], ["O", 0.8486, 0.4757, 0.8985], ["O", 0.4982, 0.999, 0.6774], ["O", 0.4789, 0.5251, 0.8489]]}, "structure_after_r2scan": {"lattice_angstrom": [[9.567, 5.524, 0.0], [-9.567, 5.524, 0.0], [0.0, 0.0, 44.062]], "sites_fractional": [["Ga", 0.0004, 0.5003, 0.6372], ["Ga", 0.165, 0.8326, 0.6362], ["Ga", 0.0005, 0.9972, 0.6351], ["Ga", 0.1648, 0.3313, 0.6342], ["Ga", 0.3339, 0.6737, 0.6367], ["Ga", 0.3314, 0.1647, 0.6369], ["Ga", 0.4942, 0.5025, 0.6386], ["Ga", 0.6634, 0.8327, 0.6372], ["Ga", 0.4995, 0.9998, 0.6348], ["Ga", 0.6626, 0.3299, 0.6379], ["Ga", 0.8253, 0.6649, 0.6373], ["Ga", 0.8354, 0.1656, 0.6353], ["N", 0.1659, 0.6682, 0.6217], ["N", 0.3317, 0.9995, 0.6216], ["N", 0.1673, 0.1649, 0.621], ["N", 0.3298, 0.5035, 0.6225], ["N", 0.5006, 0.8347, 0.6212], ["N", 0.4967, 0.3355, 0.6237], ["N", 0.6591, 0.665, 0.6219], ["N", 0.8321, 0.9955, 0.622], ["N", 0.6688, 0.1672, 0.622], ["N", 0.8299, 0.4982, 0.624], ["N", 0.996, 0.8282, 0.6223], ["N", 0.9998, 0.3349, 0.6214], ["Ga", 0.1669, 0.6669, 0.5779], ["Ga", 0.3328, 0.9999, 0.5776], ["Ga", 0.1672, 0.1663, 0.5773], ["Ga", 0.3337, 0.5012, 0.5781], ["Ga", 0.5003, 0.8332, 0.5775], ["Ga", 0.4995, 0.3342, 0.5787], ["Ga", 0.6652, 0.6664, 0.5781], ["Ga", 0.8327, 0.9987, 0.5778], ["Ga", 0.6672, 0.1671, 0.5778], ["Ga", 0.8328, 0.4998, 0.5788], ["Ga", 0.9993, 0.8321, 0.5779], ["Ga", 0.0001, 0.3341, 0.5775], ["N", 0.0, 0.5, 0.5633], ["N", 0.1667, 0.8333, 0.5633], ["N", 0.0, 0.0, 0.5633], ["N", 0.1667, 0.3333, 0.5633], ["N", 0.3333, 0.6667, 0.5633], ["N", 0.3333, 0.1667, 0.5633], ["N", 0.5, 0.5, 0.5633], ["N", 0.6667, 0.8333, 0.5633], ["N", 0.5, 0.0, 0.5633], ["N", 0.6667, 0.3333, 0.5633], ["N", 0.8333, 0.6667, 0.5633], ["N", 0.8333, 0.1667, 0.5633], ["Ga", 0.0, 0.5, 0.5189], ["Ga", 0.1667, 0.8333, 0.5189], ["Ga", 0.0, 0.0, 0.5189], ["Ga", 0.1667, 0.3333, 0.5189], ["Ga", 0.3333, 0.6667, 0.5189], ["Ga", 0.3333, 0.1667, 0.5189], ["Ga", 0.5, 0.5, 0.5189], ["Ga", 0.6667, 0.8333, 0.5189], ["Ga", 0.5, 0.0, 0.5189], ["Ga", 0.6667, 0.3333, 0.5189], ["Ga", 0.8333, 0.6667, 0.5189], ["Ga", 0.8333, 0.1667, 0.5189], ["N", 0.1667, 0.6667, 0.5044], ["N", 0.3333, 1.0, 0.5044], ["N", 0.1667, 0.1667, 0.5044], ["N", 0.3333, 0.5, 0.5044], ["N", 0.5, 0.8333, 0.5044], ["N", 0.5, 0.3333, 0.5044], ["N", 0.6667, 0.6667, 0.5044], ["N", 0.8333, 1.0, 0.5044], ["N", 0.6667, 0.1667, 0.5044], ["N", 0.8333, 0.5, 0.5044], ["N", 0.0, 0.8333, 0.5044], ["N", 1.0, 0.3333, 0.5044], ["Ga", 0.1667, 0.6667, 0.4599], ["Ga", 0.3333, 1.0, 0.4599], ["Ga", 0.1667, 0.1667, 0.4599], ["Ga", 0.3333, 0.5, 0.4599], ["Ga", 0.5, 0.8333, 0.4599], ["Ga", 0.5, 0.3333, 0.4599], ["Ga", 0.6667, 0.6667, 0.4599], ["Ga", 0.8333, 1.0, 0.4599], ["Ga", 0.6667, 0.1667, 0.4599], ["Ga", 0.8333, 0.5, 0.4599], ["Ga", 0.0, 0.8333, 0.4599], ["Ga", 1.0, 0.3333, 0.4599], ["N", 0.0, 0.5, 0.4454], ["N", 0.1667, 0.8333, 0.4454], ["N", 0.0, 0.0, 0.4454], ["N", 0.1667, 0.3333, 0.4454], ["N", 0.3333, 0.6667, 0.4454], ["N", 0.3333, 0.1667, 0.4454], ["N", 0.5, 0.5, 0.4454], ["N", 0.6667, 0.8333, 0.4454], ["N", 0.5, 0.0, 0.4454], ["N", 0.6667, 0.3333, 0.4454], ["N", 0.8333, 0.6667, 0.4454], ["N", 0.8333, 0.1667, 0.4454], ["Ga", 0.0, 0.5, 0.401], ["Ga", 0.1667, 0.8333, 0.401], ["Ga", 0.0, 0.0, 0.401], ["Ga", 0.1667, 0.3333, 0.401], ["Ga", 0.3333, 0.6667, 0.401], ["Ga", 0.3333, 0.1667, 0.401], ["Ga", 0.5, 0.5, 0.401], ["Ga", 0.6667, 0.8333, 0.401], ["Ga", 0.5, 0.0, 0.401], ["Ga", 0.6667, 0.3333, 0.401], ["Ga", 0.8333, 0.6667, 0.401], ["Ga", 0.8333, 0.1667, 0.401], ["N", 0.1667, 0.6667, 0.3865], ["N", 0.3333, 1.0, 0.3865], ["N", 0.1667, 0.1667, 0.3865], ["N", 0.3333, 0.5, 0.3865], ["N", 0.5, 0.8333, 0.3865], ["N", 0.5, 0.3333, 0.3865], ["N", 0.6667, 0.6667, 0.3865], ["N", 0.8333, 1.0, 0.3865], ["N", 0.6667, 0.1667, 0.3865], ["N", 0.8333, 0.5, 0.3865], ["N", 0.0, 0.8333, 0.3865], ["N", 1.0, 0.3333, 0.3865], ["H", 0.3333, 1.0, 0.3633], ["H", 0.1667, 0.1667, 0.3633], ["H", 0.3333, 0.5, 0.3633], ["H", 0.5, 0.8333, 0.3633], ["H", 0.6667, 0.6667, 0.3633], ["H", 0.6667, 0.1667, 0.3633], ["H", 0.8333, 0.5, 0.3633], ["H", 0.0, 0.8333, 0.3633], ["H", 1.0, 0.3333, 0.3633], ["Ga", 0.0049, 0.5015, 0.9988], ["Ga", 0.1693, 0.8331, 0.0009], ["Ga", 0.9968, 0.9989, 0.0032], ["Ga", 0.1692, 0.3277, 0.9978], ["Ga", 0.3342, 0.6686, 0.0005], ["Ga", 0.3352, 0.1651, 0.0012], ["Ga", 0.5055, 0.503, 0.9993], ["Ga", 0.6682, 0.8342, 0.0007], ["Ga", 0.5042, 0.0007, 0.0006], ["Ga", 0.6669, 0.3329, 0.0004], ["Ga", 0.8342, 0.6688, 0.9999], ["Ga", 0.835, 0.1691, 0.0012], ["N", 0.1687, 0.6669, 0.0152], ["N", 0.3367, 0.9989, 0.0148], ["N", 0.1683, 0.1644, 0.0153], ["N", 0.3346, 0.4995, 0.0123], ["N", 0.5008, 0.8334, 0.015], ["N", 0.5011, 0.3355, 0.0146], ["N", 0.6688, 0.6683, 0.0153], ["N", 0.8307, 0.0003, 0.016], ["N", 0.668, 0.1678, 0.0153], ["N", 0.8361, 0.5007, 0.013], ["N", 0.002, 0.8327, 0.0152], ["N", 0.0071, 0.3364, 0.0138], ["Ga", 0.1668, 0.6666, 0.059], ["Ga", 0.3338, 0.9997, 0.059], ["Ga", 0.1672, 0.167, 0.0592], ["Ga", 0.3333, 0.4995, 0.0579], ["Ga", 0.5002, 0.8335, 0.0591], ["Ga", 0.5003, 0.3341, 0.0588], ["Ga", 0.667, 0.667, 0.059], ["Ga", 0.8323, 0.9998, 0.0596], ["Ga", 0.6667, 0.1667, 0.0592], ["Ga", 0.8341, 0.5003, 0.0582], ["Ga", 0.0001, 0.8328, 0.0592], ["Ga", 0.0017, 0.3343, 0.0583], ["N", 0.0, 0.5, 0.0735], ["N", 0.1667, 0.8333, 0.0735], ["N", 0.0, 0.0, 0.0735], ["N", 0.1667, 0.3333, 0.0735], ["N", 0.3333, 0.6667, 0.0735], ["N", 0.3333, 0.1667, 0.0735], ["N", 0.5, 0.5, 0.0735], ["N", 0.6667, 0.8333, 0.0735], ["N", 0.5, 0.0, 0.0735], ["N", 0.6667, 0.3333, 0.0735], ["N", 0.8333, 0.6667, 0.0735], ["N", 0.8333, 0.1667, 0.0735], ["Ga", 0.0, 0.5, 0.1179], ["Ga", 0.1667, 0.8333, 0.1179], ["Ga", 0.0, 0.0, 0.1179], ["Ga", 0.1667, 0.3333, 0.1179], ["Ga", 0.3333, 0.6667, 0.1179], ["Ga", 0.3333, 0.1667, 0.1179], ["Ga", 0.5, 0.5, 0.1179], ["Ga", 0.6667, 0.8333, 0.1179], ["Ga", 0.5, 0.0, 0.1179], ["Ga", 0.6667, 0.3333, 0.1179], ["Ga", 0.8333, 0.6667, 0.1179], ["Ga", 0.8333, 0.1667, 0.1179], ["N", 0.1667, 0.6667, 0.1324], ["N", 0.3333, 1.0, 0.1324], ["N", 0.1667, 0.1667, 0.1324], ["N", 0.3333, 0.5, 0.1324], ["N", 0.5, 0.8333, 0.1324], ["N", 0.5, 0.3333, 0.1324], ["N", 0.6667, 0.6667, 0.1324], ["N", 0.8333, 1.0, 0.1324], ["N", 0.6667, 0.1667, 0.1324], ["N", 0.8333, 0.5, 0.1324], ["N", 0.0, 0.8333, 0.1324], ["N", 1.0, 0.3333, 0.1324], ["Ga", 0.1667, 0.6667, 0.1768], ["Ga", 0.3333, 1.0, 0.1768], ["Ga", 0.1667, 0.1667, 0.1768], ["Ga", 0.3333, 0.5, 0.1768], ["Ga", 0.5, 0.8333, 0.1768], ["Ga", 0.5, 0.3333, 0.1768], ["Ga", 0.6667, 0.6667, 0.1768], ["Ga", 0.8333, 1.0, 0.1768], ["Ga", 0.6667, 0.1667, 0.1768], ["Ga", 0.8333, 0.5, 0.1768], ["Ga", 0.0, 0.8333, 0.1768], ["Ga", 1.0, 0.3333, 0.1768], ["N", 0.0, 0.5, 0.1914], ["N", 0.1667, 0.8333, 0.1914], ["N", 0.0, 0.0, 0.1914], ["N", 0.1667, 0.3333, 0.1914], ["N", 0.3333, 0.6667, 0.1914], ["N", 0.3333, 0.1667, 0.1914], ["N", 0.5, 0.5, 0.1914], ["N", 0.6667, 0.8333, 0.1914], ["N", 0.5, 0.0, 0.1914], ["N", 0.6667, 0.3333, 0.1914], ["N", 0.8333, 0.6667, 0.1914], ["N", 0.8333, 0.1667, 0.1914], ["Ga", 0.0, 0.5, 0.2358], ["Ga", 0.1667, 0.8333, 0.2358], ["Ga", 0.0, 0.0, 0.2358], ["Ga", 0.1667, 0.3333, 0.2358], ["Ga", 0.3333, 0.6667, 0.2358], ["Ga", 0.3333, 0.1667, 0.2358], ["Ga", 0.5, 0.5, 0.2358], ["Ga", 0.6667, 0.8333, 0.2358], ["Ga", 0.5, 0.0, 0.2358], ["Ga", 0.6667, 0.3333, 0.2358], ["Ga", 0.8333, 0.6667, 0.2358], ["Ga", 0.8333, 0.1667, 0.2358], ["N", 0.1667, 0.6667, 0.2503], ["N", 0.3333, 1.0, 0.2503], ["N", 0.1667, 0.1667, 0.2503], ["N", 0.3333, 0.5, 0.2503], ["N", 0.5, 0.8333, 0.2503], ["N", 0.5, 0.3333, 0.2503], ["N", 0.6667, 0.6667, 0.2503], ["N", 0.8333, 1.0, 0.2503], ["N", 0.6667, 0.1667, 0.2503], ["N", 0.8333, 0.5, 0.2503], ["N", 0.0, 0.8333, 0.2503], ["N", 1.0, 0.3333, 0.2503], ["H", 0.3333, 1.0, 0.2734], ["H", 0.1667, 0.1667, 0.2734], ["H", 0.3333, 0.5, 0.2734], ["H", 0.5, 0.8333, 0.2734], ["H", 0.6667, 0.6667, 0.2734], ["H", 0.6667, 0.1667, 0.2734], ["H", 0.8333, 0.5, 0.2734], ["H", 0.0, 0.8333, 0.2734], ["H", 1.0, 0.3333, 0.2734], ["O", 0.6799, 0.3959, 0.7877], ["Ti", 0.2758, 0.2276, 0.9301], ["O", 0.1819, 0.4188, 0.8449], ["O", 0.3297, 0.0214, 0.7279], ["Ti", 0.4888, 0.8298, 0.9365], ["O", 0.8304, 0.6974, 0.9585], ["O", 0.1782, 0.2813, 0.9571], ["Ti", 0.6943, 0.2615, 0.7661], ["O", 0.6387, 0.828, 0.6795], ["O", 0.0141, 0.1386, 0.7776], ["O", 0.6729, 0.3754, 0.8531], ["O", 0.0934, 0.2862, 0.7275], ["Ti", 0.3018, 0.4262, 0.7038], ["O", 0.1562, 0.8227, 0.959], ["Zr", 0.9142, 0.8751, 0.8256], ["O", 0.6579, 0.0058, 0.8364], ["O", 0.4613, 0.7716, 0.857], ["Ti", 0.1918, 0.4197, 0.8871], ["O", 0.4829, 0.8467, 0.7812], ["O", 0.1649, 0.6407, 0.7812], ["O", 0.5475, 0.7235, 0.9098], ["O", 0.3436, 0.7925, 0.7343], ["Ti", 0.4177, 0.9631, 0.76], ["Zr", 0.4992, 0.3688, 0.8745], ["O", 0.3028, 0.2078, 0.7887], ["O", 0.3594, 0.3425, 0.7327], ["O", 0.2035, 0.5753, 0.9037], ["Ti", 0.2919, 0.0609, 0.8217], ["O", 0.4604, 0.5166, 0.6802], ["O", 0.3608, 0.2498, 0.8424], ["O", 0.3436, 0.7214, 0.678], ["Ti", 0.8596, 0.6331, 0.8885], ["O", 0.6404, 0.541, 0.7302], ["O", 0.7337, 0.8215, 0.8524], ["O", 0.8547, 0.2356, 0.8607], ["O", 0.6225, 0.282, 0.6781], ["Zr", 0.1637, 0.6653, 0.7048], ["O", 0.3766, 0.8545, 0.9078], ["O", 0.0524, 0.7267, 0.907], ["O", 0.53, 0.7235, 0.7299], ["O", 0.2505, 0.541, 0.7237], ["Ti", 0.6649, 0.6675, 0.9356], ["O", 0.6554, 0.5563, 0.8985], ["O", 0.544, 0.0943, 0.7866], ["O", 0.5648, 0.2589, 0.7387], ["O", 0.3376, 0.7036, 0.958], ["O", 0.4891, 0.5082, 0.7827], ["Ti", 0.9351, 0.2319, 0.7533], ["Ti", 0.7631, 0.308, 0.8789], ["O", 0.7788, 0.671, 0.6768], ["Ti", 0.9063, 0.949, 0.758], ["O", 0.4361, 0.2297, 0.9088], ["Ti", 0.3463, 0.8373, 0.8655], ["Ti", 0.154, 0.6641, 0.9325], ["O", 0.3514, 0.1561, 0.9596], ["O", 0.539, 0.5275, 0.9577], ["O", 0.85, 0.1772, 0.9605], ["O", 0.0425, 0.2818, 0.9028], ["Ti", 0.5051, 0.1405, 0.701], ["O", 0.9578, 0.0553, 0.8432], ["Ti", 0.1849, 0.9896, 0.7025], ["Ti", 0.6802, 0.6977, 0.7052], ["O", 0.001, 0.8882, 0.7823], ["Ti", 0.6557, 0.9861, 0.7975], ["O", 0.515, 0.0001, 0.9576], ["Ti", 0.192, 0.2241, 0.7601], ["Ti", 0.8244, 0.5096, 0.8181], ["O", 0.5667, 0.0239, 0.7286], ["Ti", 0.0009, 0.1407, 0.6976], ["Zr", 0.337, 0.4046, 0.815], ["O", 0.1897, 0.7011, 0.846], ["O", 0.2621, 0.9295, 0.7864], ["O", 0.8671, 0.6674, 0.8473], ["O", 0.0364, 0.011, 0.6767], ["O", 0.1752, 0.305, 0.6756], ["O", 0.8594, 0.7891, 0.9063], ["O", 0.1251, 0.9564, 0.8356], ["O", 0.0417, 0.5327, 0.9576], ["O", 0.9683, 0.985, 0.9621], ["Ti", 0.1595, 0.563, 0.8206], ["O", 0.2129, 0.3894, 0.7783], ["O", 0.1005, 0.057, 0.7314], ["Zr", 0.3655, 0.6431, 0.7638], ["O", 0.079, 0.7556, 0.7342], ["O", 0.0343, 0.5237, 0.6778], ["O", 0.8213, 0.8188, 0.729], ["O", 0.3284, 0.3781, 0.9002], ["Zr", 0.9485, 0.1262, 0.9327], ["Ti", 0.0873, 0.7649, 0.774], ["O", 0.7894, 0.1638, 0.7836], ["O", 0.6404, 0.8167, 0.9589], ["O", 0.3846, 0.9987, 0.8469], ["O", 0.638, 0.1766, 0.9043], ["O", 0.8001, 0.0147, 0.9024], ["O", 0.1616, 0.8347, 0.6789], ["O", 0.6453, 0.3056, 0.9592], ["O", 0.3321, 0.1317, 0.6792], ["O", 0.9142, 0.6408, 0.7904], ["O", 0.1276, 0.0701, 0.9159], ["Ti", 0.5689, 0.7009, 0.8682], ["O", 0.8847, 0.1636, 0.6748], ["Zr", 0.0225, 0.867, 0.9347], ["Ti", 0.8127, 0.0521, 0.862], ["Ti", 0.5046, 0.8497, 0.7047], ["O", 0.861, 0.3448, 0.7448], ["O", 0.7763, 0.905, 0.7907], ["O", 0.952, 0.462, 0.8225], ["O", 0.8582, 0.0723, 0.7305], ["Ti", 0.5397, 0.4141, 0.7553], ["O", 0.3409, 0.6021, 0.8096], ["Ti", 0.5292, 0.1668, 0.9369], ["O", 0.8639, 0.473, 0.8982], ["O", 0.5004, 0.9968, 0.6765], ["O", 0.4876, 0.5254, 0.8499]]}, "definitions": "The barrier for holes is the channel's valence edge less the insulator's, and that for electrons is the insulator's conduction edge less the channel's. By our own rule, the glass's valence edge passes over one filled level for every 20 anions, which in oxides usually puts it 0.2 to 0.7 eV under the highest, and with nitrogen can put it further. Its conduction edge passes over up to as many empty levels that are spread over fewer than ten atoms.", "run_times": ["r²SCAN and HSE06 on the channel's crystal (4 atoms): 11 s on 16 vCPUs (Intel Xeon).", "melt, quench and vibrations of the glass with PET-MAD, 6 runs (105 atoms): 916 to 2,461 s each on 4 vCPUs (AMD EPYC, Intel Xeon).", "r²SCAN relaxation of the glass in the DFT code, 6 runs (105 atoms): 199 to 940 s each on 16 vCPUs (AMD EPYC, Intel Xeon).", "levels of the glass in the DFT code, once with HSE06 and twice with dielectric-dependent PBE0, 6 runs (105 atoms): 274 to 733 s each on 16 vCPUs (AMD EPYC, Intel Xeon).", "melt and quench of the insulator on the channel with PET-MAD, 10 runs (282 atoms): 543 to 1,715 s each on 16 vCPUs (AMD EPYC, Intel Xeon).", "r²SCAN relaxation of the stack in the DFT code, 10 runs (372 atoms): 385 to 1,401 s each on 16 vCPUs (Intel Xeon)."]}